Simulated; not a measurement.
{"formula": "Ir2Cu3", "space_group": "R-3m", "property": "electric field gradients and quadrupole couplings", "method": {"name": "r²SCAN", "program": "dft", "known_error": "These runs use's own PAW data, which differ from the ground state's."}, "notes": ["The gradients are for atoms at rest. Vzz is the tensor's principal value of largest size. A coupling is the size of eQVzz/h, for the isotope's tabulated quadrupole moment Q (Stone, IAEA, INDC(NDS)-0833, 2021). A site's number counts its element's sites in the structure's order.", "Spin–orbit coupling is left out, which can move the gradients at and beside Ir. In our tests it moved some heavy elements' by next to nothing, and Bi's in Bi₂Se₃ by over half."], "caution": "Some of these results are doubtful; see the notes after them.", "structure": {"cell": {"a": 2.665, "c": 31.369}, "sites": [["Ir", "6c", 0, 0, 0.2018], ["Cu", "3a", 0, 0, 0], ["Cu", "6c", 0, 0, 0.3965]], "relaxed_in": "r²SCAN", "starting_structure": "a calculated one from the Alexandria database"}, "values": {"sites": {"Ir": {"Vzz_1e21_V_per_m2": 4.48, "asymmetry": 0.0, "Vzz_axis": "along c", "isotope": "191Ir", "quadrupole_coupling_size_MHz": 88.4, "highest_NQR_line_MHz": 44.2}, "Cu1": {"Vzz_1e21_V_per_m2": -1.15, "asymmetry": 0.0, "isotope": "63Cu", "quadrupole_coupling_size_MHz": 6.12, "highest_NQR_line_MHz": 3.06}, "Cu2": {"Vzz_1e21_V_per_m2": -0.78, "asymmetry": 0.0, "isotope": "63Cu", "quadrupole_coupling_size_MHz": 4.15, "highest_NQR_line_MHz": 2.07}}}, "ground_state": {"method": "r²SCAN", "program": "dft", "energy_above_hull_meV_per_atom": 66, "magnetic_order": "none"}, "notes_on_the_results": {"notes": ["At Ir, a coarser mesh of k-points changes the gradient by 13%.", "By Löwdin's projections in the DFT code, Ir's d orbitals hold 7.94 electrons, and dxy + dx²−y² − (dxz + dyz)/2 − dz² is −0.14, with z along the axis of Vzz. These counts move charge from anions to cations, so they compare only between sites with like neighbours, and to about 0.03 electron. A positive imbalance makes Vzz more positive, but uneven p orbitals, which aren't counted, often outweigh it.", "The gradient at Ir is less sure than the known error says.", "At Cu1 and Cu2, a coarser mesh of k-points may change the gradient by up to a quarter, or by 0.04 × 10²¹ V/m² where it is small."]}, "run_times": {"this_property": ["r²SCAN single point with electric field gradients (5 atoms, 6,534 k-points): 78 s on 4 vCPUs (Intel Xeon).", "r²SCAN single point with electric field gradients on a coarser k-mesh as a check (5 atoms, 3,125 k-points): 27 s on 4 vCPUs (Intel Xeon).", "r²SCAN single point (5 atoms, 1,600 k-points): 9 s on 4 vCPUs (AMD EPYC).", "Together these used 7.6 vCPU-minutes."]}}